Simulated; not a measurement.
{"formula": "LaTa2Ru2", "space_group": "I4/mmm", "property": "relaxed structure and formation energy", "method": {"name": "r²SCAN", "program": "dft", "known_error": "On alloys and other crystals with few anions or none in our tests, it missed measured formation enthalpies by 0.05 eV per atom and volumes by 1.5% on average. Its competing phases and elements may have used any of our builds. Put on one zero, their energies agreed within 0.13 meV per atom in nine of ten, but about one magnetic run in fifty ended in another state."}, "notes": ["A learned potential took the relaxation's first steps, and DFT finished it. No distortion of lower symmetry was looked for, except any that an order of spins or orbitals brings, so the crystal may be unstable against one.", "The values with spin–orbit coupling rest on a further run, with no atom moved. All the others leave it out.", "The hull is built from a list of measured and predicted phases of these elements, in the same method. Most of those were relaxed by a learned potential and then loosely by DFT, which in a few left the potential's cell as it was.", "In our tests the cohesive energies of 22 transition metals missed by 0.4 eV per atom on average, and a compound carries its elements' errors in proportion.", "The states at the Fermi level are averaged over about 0.1 eV.", "Our list of phases has no other structure of this formula, so none was compared."], "structure": {"cell": {"a": 4.382, "c": 10.87}, "sites": [["La", "2a", 0, 0, 0], ["Ta", "4d", 0, 0.5, 0.25], ["Ru", "4e", 0, 0, 0.3751]], "relaxed_in": "r²SCAN", "before_relaxation": {"source": "a calculated one from the Open Quantum Materials Database", "space_group": "I4/mmm", "cell": {"a": 4.393, "c": 10.903}, "sites": [["La", "2a", 0, 0, 0], ["Ta", "4d", 0, 0.5, 0.25], ["Ru", "4e", 0, 0, 0.3762]]}}, "values": {"formation_energy_eV_per_atom": -0.287, "energy_above_hull_meV_per_atom": 86, "cohesive_energy_eV_per_atom": 6.77, "band_gap_eV": 0.0, "states_at_fermi_level_per_eV_per_atom": 0.74, "unenhanced_sommerfeld_coefficient_mJ_per_K2_per_mol_of_atoms": 1.74, "density_g_per_cm3": 11.18, "volume_Å3_per_atom": 20.87, "magnetic_order": "none", "formation_energy_with_spin_orbit_eV_per_atom": -0.293, "band_gap_with_spin_orbit_eV": 0.0, "states_at_fermi_level_with_spin_orbit_per_eV_per_atom": 0.75, "dimensions_of_bonding": 3, "is_polar": false, "nearest_neighbours_Å": {"Ta–Ru": 2.58, "La–Ru": 3.38}, "neighbours": {"La": "8 Ru at 3.38 Å and 8 Ta at 3.49 Å", "Ta": "4 Ru at 2.58 Å, 4 Ta at 3.10 Å and 4 La at 3.49 Å [distorted cuboctahedron]", "Ru": "4 Ta at 2.58 Å, 1 Ru at 2.72 Å and 4 La at 3.38 Å"}, "lowest_mixture_of_other_formulas": [{"formula": "TaRu", "space_group": "P2/m", "share_of_atoms": 0.5, "formation_energy_eV_per_atom": -0.429, "structure_is_from": "our own calculations"}, {"formula": "La2Ru", "space_group": "Pnma", "share_of_atoms": 0.3, "formation_energy_eV_per_atom": -0.319, "structure_is_from": "OQMD"}, {"formula": "Ta3Ru", "space_group": "P4/mmm", "share_of_atoms": 0.2, "formation_energy_eV_per_atom": -0.313, "structure_is_from": "Alexandria"}], "energy_above_that_mixture_meV_per_atom": 86}, "notes_on_the_results": {"notes": ["The formation energy is relative to double hcp La, bcc Ta and hcp Ru.", "No lower state came from starting with parallel spins."]}, "run_times": {"relaxation_and_ground_state": ["The learned potential PET-MAD, first guess at the structure, which DFT may not use (5 atoms): 15 s on 4 vCPUs (AMD EPYC).", "r²SCAN single point, 5 runs (5 atoms): from 5 s (288 k-points, light settings) to 10 s (288 k-points, spin-polarised, light settings) on 4 vCPUs (AMD EPYC), summing to 40 s.", "r²SCAN relaxation, 2 runs (5 atoms, 5 steps): 14 s (400 k-points) and 22 s (864 k-points) on 4 vCPUs (AMD EPYC).", "r²SCAN single point with band energies (5 atoms, 512 k-points, bands at 184 k-points): 13 s on 4 vCPUs (AMD EPYC).", "r²SCAN single point with density of states (5 atoms, 243 k-points, 1,944-point k-mesh for the density of states): 12 s on 4 vCPUs (AMD EPYC).", "r²SCAN+SOC single point with density of states (5 atoms, 243 k-points, 1,944-point k-mesh for the density of states): 14 s on 16 vCPUs (AMD EPYC).", "Together these used 11 vCPU-minutes."]}}